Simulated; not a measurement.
{"formula": "Sr3Cr2NbO9", "space_group": "P-3m1", "property": "refractive index and optical absorption", "method": {"name": "r²SCAN+U by independent particles, moved to HSE06's gap, without excitons, local fields, phonons or spin–orbit coupling", "program": "The DFT code for HSE06 without symmetry, with its own PAW data, and the DFT code for the rest", "known_error": "We have no test on magnets, and in our tests on 54 other crystals with direct gaps over 1.2 eV, it missed the refractive index measured below the gap by 3% on average."}, "notes": ["HSE06 can hold up moments and open a false gap in a compound that is really a metal, as many with one d electron or a mixed valence are.", "The onsets share the error of HSE06's gap. In our tests on 44 magnetic insulators of 3d metals, HSE06 missed the measured gap, mostly an edge of absorption, by 0.7 eV on average, and was usually too wide.", "The remaining notes are on the crystal's structure and ground state.", "r²SCAN+U can choose the wrong magnetic order, or give one to a crystal that really has none."], "caution": "Some of these results are doubtful; see the notes after them.", "structure": {"cell": {"a": 5.513, "c": 6.769}, "sites": [["Sr", "1a", 0, 0, 0], ["Sr", "2d", "1/3", "2/3", 0.322], ["Cr", "2d", "1/3", "2/3", 0.8425], ["Nb", "1b", 0, 0, 0.5], ["O", "3e", 0.5, 0, 0], ["O", "6i", 0.1683, 0.8317, 0.669]], "relaxed_in": "r²SCAN+U (U = 1 eV on Cr)", "starting_structure": "a calculated one from the Alexandria database"}, "values": {"refractive_index_at_long_wavelengths": 2.6, "electronic_permittivity": 6.94, "refractive_index_at_589_nm": 1.53, "refractive_index_at_589_nm_by_polarisation": {"across c": 1.73, "along c": 1.9}, "birefringence_at_long_wavelengths": 1.001, "birefringence_at_589_nm": 2.306, "abbe_number": null, "onset_of_direct_absorption_at_1_per_μm_eV": 1.34, "onset_above_band_gap_eV": 0.04, "onset_of_direct_absorption_at_10_per_μm_eV": 1.39, "direct_absorption_at_589_nm_per_μm": null, "efficiency_of_an_ideal_solar_cell_0.5_μm_thick_by_direct_absorption_percent": 29.2}, "ground_state": {"method": "r²SCAN+U", "program": "dft", "energy_above_hull_meV_per_atom": 17, "magnetic_order": "antiferromagnetic"}, "notes_on_the_results": {"notes": ["Every transition is moved up by 0.96 eV, which makes the least direct gap 1.34 eV, as in HSE06. The band gap in HSE06 is 1.30 eV, and without phonons nothing is absorbed between the two. The spectrum's run in the DFT code moved the transitions up by 0.57 eV, and our own script moved them from there to HSE06's direct gap, keeping their dipoles and finding the change in ε₁ by the Kramers–Kronig relation.", "Those HSE06 gaps are of the lowest state from five starts without symmetry, on the same structure, which wasn't relaxed in that state. The spectrum's shape is still that of r²SCAN+U's own state, whose orbitals may be filled another way, so it's less sure than usual, above all near the edge.", "The transition across r²SCAN+U's least direct gap is forbidden or nearly so: its Kane energy 2|p|²/m is under 0.01 eV. No transition at that point up to 3.0 eV higher has a mean Kane energy of 1 eV. But absorption is strong just above that gap, so the transition across the least direct gap doesn't describe the edge.", "Some polarisation reaches 1 per μm at 1.34 eV, and at 1.44 eV all of them do, a spread of 0.10 eV.", "Up to 8 eV, the mean ε₂, smoothed, has 5 peaks, of which the lowest in energy and the most prominent are 12 at 1.5 eV, 1.9 at 4.0 eV, 4.0 at 4.6 eV and 7.4 at 6.0 eV.", "Light of 589 nm lies above the direct gap, so the index there is the real part of a complex one, which we haven't tested and which can change fast with the wavelength. The mean index rises by 0.5899 from 656 to 486 nm, for an Abbe number of 0.9, which doesn't count, since the crystal absorbs at or near those wavelengths.", "The mean indices, the absorption, its onsets and the efficiency are from n and k averaged over the three principal polarisations, whose permittivities are the eigenvalues of the complex tensor. The electronic permittivity is the mean of those eigenvalues in the static limit, and so needn't be the mean index squared. At 589 nm the three polarisations have indices of 0.01, 2.27 and 2.32, and coefficients 4πk/λ of 20, 0.06 and 0.08 per μm. The calculated state has less symmetry than the space group, so the principal polarisations aren't those that the space group singles out, and this spectrum is that of one domain. A figure across c is from ε averaged over that plane. The onsets that are given for single polarisations are for linear ones, which needn't be these. Where the polarisations differ much, a real film or powder can be far from their mean, depending on its grains' size and orientation. For the first polarisation, ε₁ is negative, and a flat face would reflect 98% of the light, so the coefficient says how fast light dies away inside the crystal, and not how much of a beam is absorbed. No mean absorption is given at that wavelength, since at least one polarisation both absorbs and has a negative ε₁, with a reflectance of over 90%, so its coefficient is no fair measure of its absorption. Strong transitions at lower photon energies push at least one polarisation's ε₁ near or below zero there. Local fields and those transitions' lifetimes would move and weaken that resonance, so the values at this wavelength are only rough.", "Sunlight (AM1.5G) offers 35.8 mA/cm² above the band gap of 1.30 eV, of which a film 500 nm thick on a mirror, with no reflection at its front, absorbs 31.7. With only the radiative loss of a perfect absorber with that gap, a film's efficiency would be 29.2%. That is as uncertain as the absorption near the edge.", "At photon energies where a polarisation has a negative ε₁ and an ε₂ under 0.05, it reflects light and hardly absorbs it, so its k counts as zero in the absorption, the onsets and the efficiency.", "The shift exceeds the gap that it corrects, so the strength of the absorption near the edge is uncertain. Where that absorption is strong, the index is uncertain too, even at long wavelengths. In a magnet one shift for all transitions is crude, and those within an ion's own shell, which colour many such crystals, are missing. Its magnetic order, with its orbitals, has less symmetry than the given structure, and so adds to any difference between polarisations. Domains, or warmth, would average that part out.", "The order of its spins splits polarisations that the given structure makes alike, so the spread of the onsets is unsure, and the birefringence may owe something to that order.", "The remaining notes are on the crystal's structure and ground state.", "The pattern of the opposed spins is in doubt, since the order that was lowest in rougher runs seems to lack a change of structure by which the ground state gained.", "In its magnetic order, a distortion strains the crystal by up to 1.0% and shifts atoms by up to 0.05 Å, which is averaged out in the structure that is given.", "In our tests on oxides of tetravalent or pentavalent Cr, so narrow a gap in r²SCAN with a U was typically a quarter of HSE06's. So it may be several times too narrow, though the only one that we could set against measurement was too wide."]}, "run_times": {"this_property": ["HSE06 single point with band energies, 2 runs (30 atoms, 24 k-points, spin-polarised): 3.2 min (bands at 5 k-points) and 4.1 min (bands at 7 k-points) on 16 vCPUs (AMD EPYC).", "PBEsol+U single point, 6 runs (30 atoms, 8 k-points, spin-polarised): 18 to 41 s each on 4 vCPUs (AMD EPYC), summing to 2.9 min.", "PBEsol+U search for the lowest filling of the orbitals (30 atoms, 8 k-points, spin-polarised, light settings): 5.4 min on 4 vCPUs (AMD EPYC).", "HSE06 single point with band energies (30 atoms, 24 k-points, bands at 5 k-points, spin-polarised): 22 min on 16 vCPUs (AMD EPYC).", "HSE06 single point with band energies (30 atoms, 24 k-points, spin-polarised, from the usual start, bands at 12 k-points): 11 min on 16 vCPUs (Intel Xeon).", "HSE06 search for a lower state (30 atoms, 24 k-points, spin-polarised, without symmetry, with all 5 starts and their SCFs on moved atoms, bands at 12 k-points): 80 min on 16 vCPUs (Intel Xeon).", "r²SCAN+U single point with independent-particle optics, 2 runs (30 atoms, 144 k-points, spin-polarised): 2.6 min (1 k-point for the optics, 94 empty bands) and 81 min (141 empty bands) on 16 vCPUs (AMD EPYC).", "Together these used 55 vCPU-hours.", "Of these, the runs added for a hybrid functional (methods run: HSE06, PBEsol+U) used 33 vCPU-hours.", "Of these, the runs added for an absorption spectrum (methods run: r²SCAN+U) used 22 vCPU-hours.", "A calculation may also rest on runs that weren't added for it."]}}